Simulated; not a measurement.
{"formula": "AgReCl4", "space_group": "P-1", "property": "refractive index and optical absorption", "method": {"name": "r²SCAN+rVV10 by independent particles, moved to HSE06's gap, without excitons, local fields, phonons or spin–orbit coupling", "program": "dft", "known_error": "We have no test on magnets, and in our tests on 54 other crystals with direct gaps over 1.2 eV, it missed the refractive index measured below the gap by 3% on average."}, "notes": ["In a magnet one shift for all transitions is crude, and those within an ion's own shell, which colour many such crystals, are missing. Local fields would lower the index and the absorption most for light polarised perpendicular to its layers. In our tests on four layered semiconductors, that index less the one within the layers was 0.2 to 0.6 too high, so a large birefringence may be half the real one, and a small one many times too small or of the wrong sign. If p, d or f levels of Re form a band edge, spin–orbit coupling mixes them, which can brighten a weak or forbidden transition, though not one that parity forbids.", "Spin–orbit coupling, which is left out, may change the gap and this spectrum.", "The onsets share the error of HSE06's gap. In our one test on a magnet of a 4d or 5d metal HSE06's gap was about 2 eV wider than the measured one, and in 44 magnetic insulators of 3d metals it missed by 0.7 eV on average.", "Coordinates of k are in the reciprocal axes of the conventional cell.", "The remaining notes are on the crystal's structure and ground state.", "Without a U, the gap in r²SCAN+rVV10 of a compound with moments on an open d shell can be several times too narrow.", "The magnetic orders were compared without spin–orbit coupling, which is strong on Re, and can change which is lowest.", "r²SCAN+rVV10 can choose the wrong magnetic order, or give one to a crystal that really has none."], "caution": "The crystal's structure or ground state is in some doubt; see the notes after the results.", "structure": {"cell": {"a": 6.961, "b": 7.783, "c": 6.545, "alpha": 65, "beta": 76.05, "gamma": 61.81}, "sites": [["Ag", "2i", 0.218, 0.0246, 0.6325], ["Re", "2i", 0.3365, 0.5113, 0.4914], ["Cl", "2i", 0.2005, 0.8072, 0.174], ["Cl", "2i", 0.1034, 0.7197, 0.7011], ["Cl", "2i", 0.4022, 0.3126, 0.2763], ["Cl", "2i", 0.314, 0.2297, 0.8034]], "relaxed_in": "r²SCAN+rVV10", "starting_structure": "a calculated one from the Alexandria database"}, "values": {"refractive_index_at_long_wavelengths": 2.22, "electronic_permittivity": 4.91, "refractive_index_at_589_nm": 2.42, "refractive_index_at_589_nm_by_polarisation": {"nearly perpendicular to the ab plane": 2.19, "at 12° from a": 2.52, "at 17° from b": 2.55}, "birefringence_at_long_wavelengths": 0.191, "birefringence_at_589_nm": 0.36, "abbe_number": null, "onset_of_direct_absorption_at_1_per_μm_eV": 2.56, "onset_above_band_gap_eV": 0.16, "onset_of_direct_absorption_at_10_per_μm_eV": 2.56, "direct_absorption_at_589_nm_per_μm": 0, "efficiency_of_an_ideal_solar_cell_0.5_μm_thick_by_direct_absorption_percent": 10.0}, "ground_state": {"method": "r²SCAN+rVV10", "program": "dft", "energy_above_hull_meV_per_atom": 38, "magnetic_order": "antiferromagnetic"}, "notes_on_the_results": {"notes": ["Every transition is moved up by 1.10 eV, which makes the least direct gap 2.56 eV, as in HSE06. The band gap in HSE06 is 2.40 eV, and without phonons nothing is absorbed between the two.", "The transition across r²SCAN+rVV10's least direct gap, at a point near k = (−0.33, 0.13, 0.33), is weak: its Kane energy 2|p|²/m is 0.32 eV, as a mean over polarisations. No transition at that point up to 3.0 eV higher has a mean Kane energy of 1 eV. But absorption is strong just above that gap, so the transition across the least direct gap doesn't describe the edge.", "Up to 10 eV, the mean ε₂, smoothed by 0.1 eV, has 6 peaks, of which the lowest in energy and the most prominent are 3.9 at 2.6 eV, 5.7 at 4.8 eV, 5.3 at 6.9 eV and 4.8 at 9.2 eV.", "The mean index rises by 1.1678 from 656 to 486 nm, for an Abbe number of 1.2, which doesn't count, since the crystal absorbs at or near those wavelengths.", "Sunlight (AM1.5G) offers 7.5 mA/cm² above the band gap of 2.40 eV, of which a film 500 nm thick on a mirror, with no reflection at its front, absorbs 5.2 by direct transitions. With only the radiative loss of a perfect absorber with that gap, a film's efficiency would be 10.0%.", "The remaining notes are on the crystal's structure and ground state.", "The crystal's relaxation moved far from the starting structure."]}, "run_times": {"this_property": ["HSE06 single point with band energies (12 atoms, 36 k-points, bands at 9 k-points, spin-polarised): 30 s on 16 vCPUs (AMD EPYC).", "r²SCAN+rVV10 single point with independent-particle optics (12 atoms, 150 k-points, 125 bands, k·p interpolation between the k-points, spin-polarised): 44 s on 16 vCPUs (AMD EPYC).", "r²SCAN+rVV10 single point with independent-particle optics (12 atoms, 150 k-points, 1 k-point for the optics, 28 empty bands, spin-polarised): 47 s on 16 vCPUs (AMD EPYC).", "Together these used 32 vCPU-minutes."]}}